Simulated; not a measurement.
{"formula": "CePaN2Te", "space_group": "I4mm", "property": "Bader charges", "method": {"name": "r²SCAN, with Bader's analysis of the density", "program": "our DFT code", "known_error": "In our tests on over 100 crystals, our DFT code's and VASP's mean charges of an element differed by 0.01 e in the median, and by about 0.3 e at most, in perchlorates, where our DFT code's match a calculation with all the electrons."}, "notes": ["A Bader charge is not an oxidation state: in a salt it's usually smaller, and in an alloy it also counts how the atoms share the space.", "Our own script averages the atoms' charges, and gives any maximum of the density on a bond between two like atoms of a non-metal or metalloid to those atoms.", "The values leave out spin–orbit coupling.", "The remaining notes are on the crystal's structure and ground state.", "Few compounds of Pa have been made, so a missing competing phase is likelier than usual.", "r²SCAN leaves the 4f electron of trivalent Ce at the Fermi level, which can make an insulator a metal. A partly filled 4f shell has several states in r²SCAN, and a calculation can end in one that is up to 0.1 eV per atom above the lowest.", "The ground state's two gaps alone don't show whether spin–orbit coupling has inverted the bands.", "Beside the open 4f shell of trivalent Ce, Eu or Yb, the gap in r²SCAN usually opens at the 4f levels, and was 4 to 8 times too narrow in our tests on five oxides.", "r²SCAN can choose the wrong magnetic order, or give one to a crystal that really has none."], "caution": "The crystal's structure or ground state is in some doubt; see the notes after the results.", "structure": {"cell": {"a": 4.001, "c": 12.88}, "sites": [["Ce", "2a", 0, 0, 0], ["Pa", "2a", 0, 0, 0.3235], ["N", "4b", 0, 0.5, 0.3971], ["Te", "2a", 0, 0, 0.6619]], "relaxed_in": "r²SCAN", "starting_structure": "a calculated one from the Alexandria database"}, "values": {"mean_charges_e": {"Ce": 1.84, "Pa": 2.43, "N": -1.55, "Te": -1.16}, "mean_basin_volumes_Å3": {"Ce": 19.4, "Pa": 18.9, "N": 13.1, "Te": 38.4}}, "ground_state": {"method": "r²SCAN", "program": "our DFT code", "energy_above_hull_meV_per_atom": 0, "magnetic_order": "ferromagnetic", "kind_of_order_is_decided_in_this_method": false}, "notes_on_the_results": {"notes": ["The remaining notes are on the crystal's structure and ground state.", "The magnetic order is undecided, since an order that lay near or below parallel spins in rougher runs has no final run on this structure.", "A distortion to a lower symmetry strains the crystal by up to 0.4% and shifts atoms by up to 0.01 Å, which is averaged out in the structure that is given."]}, "run_times": {"this_property": ["Our DFT code, r²SCAN single point with Bader charges (10 atoms, 480 k-points, spin-polarised): 2.8 min on 16 vCPUs (AMD EPYC)."]}}